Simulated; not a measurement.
{"formula": "Ni2MnGa", "space_group": "I4/mmm", "property": "Bader charges", "method": {"name": "r²SCAN, with Bader's analysis of the density", "program": "our DFT code", "known_error": "In our tests on over 100 crystals, our DFT code's and VASP's mean charges of an element differed by 0.01 e in the median, and by about 0.3 e at most, in perchlorates, where our DFT code's match a calculation with all the electrons."}, "notes": ["A Bader charge is not an oxidation state: in a salt it's usually smaller, and in an alloy it also counts how the atoms share the space.", "Our own script averages the atoms' charges, and gives any maximum of the density on a bond between two like atoms of a non-metal or metalloid to those atoms.", "Electrons between the atoms, as in an electride, count as an atom's unless the density has a maximum there.", "The remaining notes are on the crystal's structure and ground state.", "r²SCAN can give a metal moments that are too large, or that the real one lacks, and can choose the wrong order."], "values": {"mean_charges_e": {"Ni": -0.42, "Mn": 0.64, "Ga": 0.19}, "mean_basin_volumes_Å3": {"Ni": 12.5, "Mn": 10.6, "Ga": 12.3}}, "structure": {"cell": {"a": 3.88, "c": 6.371}, "sites": [["Ni", "4d", 0, 0.5, 0.25], ["Mn", "2a", 0, 0, 0], ["Ga", "2b", 0, 0, 0.5]], "relaxed_in": "r²SCAN", "starting_structure": "a calculated one from the Materials Project"}, "ground_state": {"method": "r²SCAN", "program": "our DFT code", "energy_above_hull_meV_per_atom": 0, "magnetic_order": "ferromagnetic"}, "run_times": {"this_property": ["Our DFT code, r²SCAN single point with Bader charges (4 atoms, 17×17×17 k-mesh, spin-polarised): 65 s on 4 vCPUs (Intel Xeon)."]}}